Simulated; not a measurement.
{"formula": "UZrS3", "space_group": "Pnma", "property": "electric field gradients and quadrupole couplings", "method": {"name": "r²SCAN", "program": "dft", "known_error": "In our tests on 74 crystals, none a known magnet or with a U, 83 quadrupole couplings lay typically 10% from the measured ones, but small ones can be far off, and in four salts with nearly degenerate d orbitals Fe's Mössbauer splittings were mostly 1.6 to 3 times too large."}, "notes": ["The gradients are for atoms at rest. Vzz is the tensor's principal value of largest size. A coupling is the size of eQVzz/h, for the isotope's tabulated quadrupole moment Q (Stone, IAEA, INDC(NDS)-0833, 2021). A site's number counts its element's sites in the structure's order.", "Spin–orbit coupling is left out, which can move the gradients at and beside U. In our tests it moved some heavy elements' by next to nothing, and Bi's in Bi₂Se₃ by over half.", "The remaining notes are on the crystal's structure and ground state.", "A partly filled 5f shell has several states in r²SCAN, and a calculation can end in one that is up to 0.1 eV per atom above the lowest, with another gap and another ranking of the magnetic orders. In our tests, r²SCAN's volumes for metals with moments on uranium ran from 4% too small to 7% too large.", "DFT can miss strong correlation in the 5f bands of uranium, so the real states at the Fermi level may be quite different.", "r²SCAN can give a metal moments that are too large, or that the real one lacks, and can choose the wrong order."], "caution": "Some of these results are doubtful; see the notes after them.", "values": {"sites": {"U": {"Vzz_1e21_V_per_m2": null}, "Zr": {"Vzz_1e21_V_per_m2": -4.5, "asymmetry": 0.48, "isotope": "91Zr", "quadrupole_coupling_size_MHz": 19.1, "highest_NQR_line_MHz": 5.51}, "S1": {"Vzz_1e21_V_per_m2": -1.77, "asymmetry": 0.79, "Vzz_axis": "along b", "isotope": "33S", "quadrupole_coupling_size_MHz": 2.98, "highest_NQR_line_MHz": 1.64}, "S2": {"Vzz_1e21_V_per_m2": -1.5, "asymmetry": 0.68, "isotope": "33S", "quadrupole_coupling_size_MHz": 2.52, "highest_NQR_line_MHz": 1.36}, "S3": {"Vzz_1e21_V_per_m2": -2.24, "asymmetry": 0.31, "isotope": "33S", "quadrupole_coupling_size_MHz": 3.75, "highest_NQR_line_MHz": 1.91}}}, "structure": {"cell": {"a": 7.146, "b": 3.831, "c": 14.87}, "sites": [["U", "4c", 0.1236, 0.25, 0.1971], ["Zr", "4c", 0.2547, 0.25, 0.9544], ["S", "4c", 0.0092, 0.25, 0.4007], ["S", "4c", 0.1639, 0.25, 0.784], ["S", "4c", 0.3752, 0.25, 0.5596]], "relaxed_in": "r²SCAN", "starting_structure": "a calculated one from the Alexandria database"}, "ground_state": {"method": "r²SCAN", "program": "dft", "energy_above_hull_meV_per_atom": 59, "magnetic_order": "antiferromagnetic"}, "notes_on_the_results": {"notes": ["In 10²¹ V/m², Vzz comes out as −29.7 (asymmetry 0.43) at U. That isn't given as a value, since the f shell may be partly filled, and this calculation can't be relied on for which of its orbitals are filled.", "By Löwdin's projections, S1's p orbital along the axis of Vzz holds 1.59 electrons, and the two across it 1.56 each on average; S2's p orbital along the axis of Vzz holds 1.50 electrons, and the two across it 1.50 each on average; S3's p orbital along the axis of Vzz holds 1.56 electrons, and the two across it 1.51 each on average. These counts move charge from anions to cations, so they compare only between sites with like neighbours, and to about 0.03 electron. In our tests an imbalance of under 0.2 electron followed the gradient poorly.", "At Zr, a coarser mesh of k-points may change the gradient by up to a quarter, or by 0.04 × 10²¹ V/m² where it is small.", "The gradients are those of the magnetic state, whose order, uneven filling of the orbitals or slight distortion can give a site a gradient or an asymmetry that the structure's symmetry forbids. Where it makes a site's atoms differ, the largest is given. Vzz runs from −1.77 to −1.55 at S1, from −1.50 to +1.41 at S2, from −2.24 to −2.08 at S3, from −29.7 to −19.8 at U and from −4.50 to +2.97 at Zr. An NQR line leaves out the hyperfine field of that order, which would split it.", "The remaining notes are on the crystal's structure and ground state.", "The ground state's moments on uranium are the spins alone, without the orbital moments that spin–orbit coupling brings. The real moments on uranium, and their order, may be quite different, and in many such metals they vanish.", "In its magnetic order, a distortion shifts atoms by up to 0.03 Å, which is averaged out in the structure that is given.", "Spin–orbit coupling takes the ground state's density of states at the Fermi level from 0.38 to 0.46 per eV per atom."]}, "run_times": {"this_property": ["r²SCAN single point with electric field gradients, 2 runs (40 atoms, spin-polarised): 27 min (99 k-points) and 36 min (126 k-points) on 16 vCPUs (Intel Xeon).", "r²SCAN single point (40 atoms, 126 k-points, spin-polarised): 32 min on 16 vCPUs (Intel Xeon).", "Together these used 25 vCPU-hours."]}}